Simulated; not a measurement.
{"formula": "Ca8AsP3I4", "space_group": "R-3m", "property": "point defect", "of": {"defect": "C on P's site"}, "method": {"name": "HSE06 supercell at one k-point, with the atoms held where r²SCAN+rVV10 left them after a search in PBEsol, and corrected for its size", "program": "VASP 6.6.1, with our DFT code for the band gap and the permittivities, and pydefect 0.10.1 for the correction"}, "notes": ["Charges from +1 to −1 were calculated, in a supercell of 64 atoms whose images lie 12.4 Å apart. There, at one mean-value k-point, away from Γ, VASP relaxed ten defect structures with PBEsol, and then, with r²SCAN+rVV10, the best at each charge that the defect held. A relaxation stops, often at its first step in the second functional, once it is predicted to gain under 4 meV more in the first or 8 meV in the second, and that gain is counted. One that runs out of steps may have up to 50 meV left. The size correction (after Kumagai and Oba) uses a static permittivity of 9.9 to 11.7 by axis.", "Each charge's spin was chosen at a k-point that splits degenerate levels, and in PBEsol unless another came close there, so a higher one may be the true one. Only the nearest neighbours are listed, so longer bonds may be left out.", "The remaining notes are on the crystal's structure and ground state.", "The gap in r²SCAN+rVV10 is typically 20 to 30% too narrow, by our tests."], "structure": {"cell": {"a": 8.6, "c": 22.118}, "sites": [["Ca", "6c", 0, 0, 0.2697], ["Ca", "18h", 0.1648, 0.8352, 0.6026], ["As", "3a", 0, 0, 0], ["P", "9e", 0.5, 0, 0], ["I", "3b", 0, 0, 0.5], ["I", "9d", 0.5, 0, 0.5]], "relaxed_in": "r²SCAN+rVV10", "starting_structure": "a calculated one from the Alexandria database"}, "values": {"host_band_gap_eV": 2.27, "stable_charges": [1, 0, -1], "transition_levels": [{"charges": "+1/0", "above_valence_band_eV": 0.42, "below_conduction_band_eV": 1.85}, {"charges": "0/-1", "above_valence_band_eV": 1.14, "below_conduction_band_eV": 1.13}]}, "ground_state": {"method": "r²SCAN+rVV10", "program": "our DFT code", "energy_above_hull_meV_per_atom": 1, "magnetic_order": "none"}, "notes_on_the_results": {"notes": ["VASP then ran HSE06 on three of the defect's structures and on the perfect cell, with the atoms held. Those are the states that were stable in r²SCAN or might become so, and the hybrid hasn't tested any other charge. The valence-band top is the perfect cell's highest level, moved by r²SCAN's step from its k-point to the true top, and the gap of 2.3 eV is HSE06's by our DFT code. These values leave out spin–orbit coupling, which narrows the ground state's gap by 0.06 eV.", "As the Fermi level rises through the gap, the defect's charge goes from +1 to 0, then −1. (+1/0) lies 0.42 eV above the valence-band top and 1.85 eV below the conduction-band bottom. (0/−1) lies 1.14 eV above the valence-band top and 1.13 eV below the conduction-band bottom.", "Counting from the valence-band top, the study from r²SCAN+rVV10's energies, in the same gap, has (+1/0) at 0.38 eV; (0/−1) at 1.15 eV.", "At a charge of −1, it has 6 Ca at 2.58 Å, where P had 6 Ca at 2.85 Å. At a charge of 0, with one unpaired electron and 74% of the atoms' spin on one C, it has 6 Ca at 2.65 to 2.71 Å, where P had 6 Ca at 2.85 Å. At a charge of +1, with two unpaired electrons and 79% of the atoms' spin on one C, it has 6 Ca at 2.78 to 2.82 Å, where P had 6 Ca at 2.85 Å."], "on_the_method": {"known_error": "Only two deep acceptors' levels were checked, which were 0.06 and 0.13 eV deeper than measured."}}, "run_times": {"this_property": ["Our DFT code, r²SCAN single point, 2 runs (16 atoms): 11 s (25 k-points) and 24 s (108 k-points) on 4 vCPUs (Intel Xeon).", "Our DFT code, r²SCAN single point with band energies (16 atoms, 25 k-points, bands at 35 k-points): 10 s on 16 vCPUs (Intel Xeon).", "Our DFT code, r²SCAN single point with band energies, 2 runs (16 atoms): 10 s (25 k-points, bands at 3 k-points) and 22 s (50 k-points, bands at 4 k-points) on 4 vCPUs (Intel Xeon).", "Our DFT code, HSE06 single point (16 atoms, 25 k-points): 54 s on 16 vCPUs (Intel Xeon).", "Our DFT code, r²SCAN DFPT Γ-point phonons, permittivity and Born charges with their ground state (16 atoms, 50 k-points, further k-points of its own for the field's response): 1.8 min on 16 vCPUs (Intel Xeon).", "pydefect, finite-size charge corrections, 11 runs: 2 to 3 s each on 4 vCPUs (AMD EPYC), summing to 23 s.", "Its runs, timed or not, include those on the perfect crystal, and the semilocal search for the defect's structures."]}}